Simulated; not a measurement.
{"formula": "CuP2", "space_group": "P2_1/c", "property": "relaxed structure and ground state", "method": {"name": "B3LYP", "program": "dft", "in_general": "The crystal is relaxed with density functional theory in a plane-wave PAW code, using B3LYP, a hybrid functional that was fitted to molecules, with a fifth of exact exchange, with spin. DFT starts from a learned potential's guess (PET-MAD or PET-OMat) where that lies near the starting structure, and from the starting structure too where the guess goes far. A few collinear magnetic orders are tried wherever a moment survives, and the relaxation keeps the starting symmetry unless such an order lowers it. All this is at 0 K, for perfectly ordered crystals, without zero-point energy, spin–orbit coupling, a Hubbard U or long-range dispersion forces. Here r²SCAN relaxes each crystal first and searches its magnetic orders. B3LYP then relaxes it again on a coarser k-mesh, and its energy is corrected to the usual mesh by the change that r²SCAN shows between the two. In HSE06, where we tested it, that leaves an error of about 2 meV per atom in an insulator, and up to 20 in a metal. Where both functionals give a crystal no moments and a gap of over 0.15 eV, and r²SCAN shows that the coarser mesh displaces its structure, that is corrected in the same way."}, "structure": {"cell": {"a": 5.87, "b": 4.91, "c": 7.712, "beta": 111.79}, "sites": [["Cu", "4e", 0.1474, 0.0491, 0.4211], ["P", "4e", 0.2519, 0.7169, 0.7058], ["P", "4e", 0.4102, 0.1095, 0.0841]], "relaxed_in": "B3LYP", "starting_structure": "a measured one from the Crystallography Open Database", "before_relaxation": {"space_group": "P2_1/c", "cell": {"a": 5.802, "b": 4.807, "c": 7.525, "beta": 112.68}, "sites": [["Cu", "4e", 0.1435, 0.0395, 0.4158], ["P", "4e", 0.2493, 0.7212, 0.6989], ["P", "4e", 0.4066, 0.1147, 0.0805]]}}, "values": {"volume_Å3_per_atom": 17.2, "density_g_per_cm3": 4.04, "formation_energy_eV_per_atom": -0.158, "band_gap_eV": 2.03, "least_direct_gap_eV": 2.08, "magnetic_order": "none"}, "measured": ["Measured at an unlisted temperature: a = 5.802 Å, b = 4.807 Å, c = 7.525 Å and β = 112.68° (Acta Chemica Scandinavica 19, 229, 1965; COD 1541349). The relaxed volume is 6.6% larger. In the measured cell, the relaxed fractional coordinates put every atom within 0.06 Å of its measured place."], "notes_on_the_results": {"notes": ["Relaxed CuP₂: space group P2_1/c, 12 atoms in the primitive cell, 17.20 Å³ per atom, 4.04 g/cm³", "Neighbours: Cu has 4 P at 2.31 to 2.62 Å and 1 Cu at 2.50 Å [CuP₄, with angles of 95 to 121°]. P1 has 2 P at 2.21 and 2.23 Å and 3 Cu (1 at 2.37, 1 at 2.46 and 1 at 2.62 Å). P2 has 3 P (1 at 2.21 and 2 at 2.23 Å) and 1 Cu at 2.31 Å.", "Formation energy: −0.158 eV per atom, from fcc Cu (space group Fm-3m) and black P (space group Cmce; measured enthalpies start from red P or else from white P, which lies higher).", "Magnetism: no moments.", "r²SCAN had relaxed the crystal to 15.98 Å³ per atom.", "Band gap (B3LYP): 2.03 eV, indirect, from Γ to a point near k = (0.07, 0, 0.19). At their nearest, the two edges' k-points lie 0.21 Å⁻¹ apart. The least direct gap is 2.08 eV, at a point near k = (0, 0, 0.19). On this structure r²SCAN's gap is 0.98 eV, from a point near k = (0.01, 0, −0.17) to a point near k = (0.07, 0, 0.19), and its least direct gap is 1.01 eV. Here k is in the reciprocal axes of the conventional cell."]}, "run_times": {"this_calculation": ["r²SCAN single point, 4 runs (12 atoms): from 5 s (30 k-points) to 15 s (192 k-points) on 4 vCPUs, summing to 45 s.", "r²SCAN relaxation (12 atoms, 48 k-points, 6 steps): 10 s on 4 vCPUs (Intel Xeon).", "B3LYP relaxation (12 atoms, 30 k-points, 6 steps): 38 s on 16 vCPUs (AMD EPYC).", "r²SCAN single point with band energies (12 atoms, 48 k-points, bands at 121 k-points): 6 s on 16 vCPUs (AMD EPYC).", "r²SCAN single point with band energies, 3 runs (12 atoms, 48 k-points): from 6 s (bands at 11 k-points) to 9 s (bands at 33 k-points) on 4 vCPUs (AMD EPYC), summing to 24 s.", "B3LYP single point with band energies (12 atoms, 72 k-points, bands at 9 k-points): 26 s on 16 vCPUs (AMD EPYC).", "Together these used 24 vCPU-minutes."]}}